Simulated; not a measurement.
{"formula": "PbRuCl6", "space_group": "C2/m", "property": "orbital make-up of the electronic states", "method": {"name": "r²SCAN+rVV10, with Löwdin's projections of the states", "program": "our DFT code", "known_error": "In our tests on 61 crystals, our DFT code and VASP agreed within 0.05 eV on a centre and 1 point on a share nine times in ten, but another choice of orbitals often changes a share by 10 to 60% of itself, and typically moves a centre by 0.1 eV, or by 0.3 for an early metal's d and 0.7 for a metal's p."}, "notes": ["Our DFT code projects the states on free atoms' orbitals, made orthogonal by Löwdin's method, and our own script averages over energy, so counts and shares are approximate.", "A shell's centre is the mean energy of the middle 80% of its filled states, over all its element's atoms, and its marks are the means around their 10% and 90% points. Its count includes its share of the bonds, so a formally empty shell has one too.", "Energies are from the valence-band top, and states are counted down to −12 eV, or −17 for Pb 6s, Pb 6p and Cl 3p. A shell may have gaps between its marks, so its centre is a mean and needn't be a level. Weight in a distant band can pull a mark far out, and the centre too.", "The shares of the highest filled and the lowest empty state are means over any states that are degenerate with them. Those within 0.3 eV can differ, since a flatter band nearby can outweigh that state.", "The rest of the states lies in shells that aren't named, such as most elements' outer s, or in no orbital, as between the atoms. Most metals' empty p shells aren't projected on, so their neighbours' counts and shares take in part of that weight.", "These states are calculated without spin–orbit coupling, which would split Pb 6p.", "The remaining notes are on the crystal's structure and ground state.", "Without a U, the gap in r²SCAN+rVV10 of a compound with moments on an open d shell can be several times too narrow.", "The magnetic orders were compared without spin–orbit coupling, which is strong on Ru, and can change which is lowest.", "r²SCAN+rVV10 can choose the wrong magnetic order, or give one to a crystal that really has none."], "values": {"filled_shells": {"Pb 6s": {"electrons_per_atom": 2.0, "centre_eV": -7.04, "lower_mark_eV": -8.1, "upper_mark_eV": -2.1}, "Pb 6p": {"electrons_per_atom": 1.2, "centre_eV": null, "lower_mark_eV": null, "upper_mark_eV": -1.6}, "Ru 4d": {"electrons_per_atom": 6.3, "centre_eV": -3.26, "lower_mark_eV": -5.2, "upper_mark_eV": -0.3}, "Cl 3p": {"electrons_per_atom": 5.3, "centre_eV": -2.76, "lower_mark_eV": -4.9, "upper_mark_eV": -1.2}}, "shares_within_0.3_eV_of_the_valence_band_top_percent": {"Ru 4d": 62, "Cl 3p": 34, "Pb 6p": 3, "the rest": 1}, "shares_within_0.3_eV_of_the_conduction_band_bottom_percent": {"Ru 4d": 65, "Cl 3p": 31, "Pb 6p": 2, "Pb 6s": 1, "the rest": 1}, "shares_of_the_highest_filled_state_percent": {"Ru 4d": 61, "Cl 3p": 36, "Pb 6p": 2, "the rest": 1}, "shares_of_the_lowest_empty_state_percent": {"Ru 4d": 64, "Cl 3p": 30, "Pb 6p": 3, "Pb 6s": 2, "the rest": 1}}, "structure": {"cell": {"a": 7.78, "b": 8.825, "c": 7.288, "beta": 119.84}, "sites": [["Pb", "2a", 0, 0, 0], ["Ru", "2c", 0, 0, 0.5], ["Cl", "4i", 0.2776, 0, 0.4663], ["Cl", "8j", 0.136, 0.1848, 0.7672]], "relaxed_in": "r²SCAN+rVV10", "starting_structure": "a calculated one from the Alexandria database"}, "ground_state": {"method": "r²SCAN+rVV10", "program": "our DFT code", "energy_above_hull_meV_per_atom": 71, "magnetic_order": "antiferromagnetic"}, "notes_on_the_results": {"notes": ["Part of Pb 6p lies far down, among the s bands, which pull its lower mark down to −15.3 eV, and can pull its centre too, which comes out at −5.23 eV, so neither is given as a value."]}, "run_times": {"this_property": ["Our DFT code, r²SCAN+rVV10 single point with density of states (16 atoms, 4×4×4 k-mesh, 448-point k-mesh for the density of states, spin-polarised): 66 s on 16 vCPUs (Intel Xeon)."]}}